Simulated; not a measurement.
{"formula": "Ti2Cu2Zn", "space_group": "I4/mmm", "property": "orbital make-up of the electronic states", "method": {"name": "r²SCAN, with Löwdin's projections of the states", "program": "our DFT code", "known_error": "In our tests on 61 crystals, our DFT code and VASP agreed within 0.05 eV on a centre and 1 point on a share nine times in ten, but another choice of orbitals often changes a share by 10 to 60% of itself, and typically moves a centre by 0.1 eV, or by 0.3 for an early metal's d and 0.7 for a metal's p."}, "notes": ["Our DFT code projects the states on free atoms' orbitals, made orthogonal by Löwdin's method, and our own script averages over energy, so counts and shares are approximate.", "A shell's centre is the mean energy of the middle 80% of its filled states, over all its element's atoms, and its marks are the means around their 10% and 90% points. Its count includes its share of the bonds, so a formally empty shell has one too.", "In our tests against measurement (in arXiv:1505.05245 and arXiv:2007.11150), r²SCAN put the d states of Zn and Cd 1.6 to 3.2 eV too high.", "Energies are from the Fermi level, and states are counted down to −12 eV, or −17 for Ti 3d and Zn 3d. A shell may have gaps between its marks, so its centre is a mean and needn't be a level. Weight in a distant band can pull a mark far out, and the centre too.", "Densities of states are of both spins, and are converged to about 5%, except beside narrow peaks and in dips. Those at the Fermi level are averaged over about 0.1 eV, so beside a steep edge they take in its tail.", "The rest of the states lies in shells that aren't named, such as most elements' outer s, or in no orbital, as between the atoms. Most metals' empty p shells aren't projected on, so their neighbours' counts and shares take in part of that weight."], "values": {"filled_shells": {"Ti 3d": {"electrons_per_atom": 3.0, "centre_eV": -1.45, "lower_mark_eV": -3.7, "upper_mark_eV": -0.4}, "Cu 3d": {"electrons_per_atom": 9.7, "centre_eV": -3.46, "lower_mark_eV": -4.2, "upper_mark_eV": -2.6}, "Zn 3d": {"electrons_per_atom": 10.0, "centre_eV": -7.57, "lower_mark_eV": -7.9, "upper_mark_eV": -7.0}}, "states_at_the_fermi_level_per_eV_per_atom": 0.39, "mean_states_per_eV_per_atom_in_ranges_from_the_fermi_level": {"−1.5 to 0 eV": 0.79, "−0.3 to 0 eV": 0.45, "0 to 0.3 eV": 0.37, "0 to 1.5 eV": 0.87}, "shares_at_the_fermi_level_percent": {"Ti 3d": 53, "Cu 3d": 7, "the rest": 39}, "states_at_the_fermi_level_per_eV_per_atom_of_its_element": {"Ti 3d": 0.52, "Cu 3d": 0.069, "Zn 3d": 0.006}}, "structure": {"cell": {"a": 2.988, "c": 15.776}, "sites": [["Ti", "4e", 0, 0, 0.1924], ["Cu", "4e", 0, 0, 0.41], ["Zn", "2a", 0, 0, 0]], "relaxed_in": "r²SCAN", "starting_structure": "a calculated one from the Alexandria database"}, "ground_state": {"method": "r²SCAN", "program": "our DFT code", "energy_above_hull_meV_per_atom": 49, "magnetic_order": "none"}, "notes_on_the_results": {"notes": ["Within 1.5 eV of the Fermi level the density of states, per eV and atom and averaged over about 0.1 eV, is highest (1.72) at +1.20 eV. It stays above half of that from +0.73 to +1.48 eV. Within 1.5 eV of the Fermi level it is lowest (0.35) at +0.30 eV."]}, "run_times": {"this_property": ["Our DFT code, r²SCAN single point with density of states (5 atoms, 12×12×12 k-mesh, 22×22×22 k-mesh for the density of states): 13 s on 16 vCPUs (AMD EPYC)."]}}